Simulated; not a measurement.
{"subject": "A step of wet etching: the Si–Si bond of SiHF–Si on an edge of a ten-atom cage cut from silicon and capped with H, as on a (100) face, attacked in water by HF, with 3 further water molecules", "context": "The cluster is a free molecule that stands for one site of silicon, with no lattice to hold it. The etchant is met in dilute HF. Clusters and etchants are crossed systematically, so this needn't be a workable etch, and one step's rate isn't a film's etch rate.", "cluster_smiles": "F[SiH:1]1[SiH]2[SiH2][SiH]3[SiH2][SiH]([SiH2]2)[SiH2][SiH:2]1[SiH2]3", "etchant_smiles": "[FH:3]", "numbered_atoms": "1 is the centre, 2 leaves it, and 3 or an atom like it attacks. Protons on N, O, S and halogens are free to move, so the names are of the starting forms.", "total_charge": 0, "method": {"search": "A learned potential (OrbMol-v2), with a correction for the solvent that we fitted to DFT, searched at random for the complexes, intermediates and saddles, with protons passing directly or by way of the other molecules. It kept only paths on which the named etchant breaks the named bond, though a water may bind the centre too, and which leave the cluster's other bonds whole. So an attack by another of the molecules, on another bond or on a capping group may be faster. Most of that search ran on a quicker network that we taught to copy the potential, which then refined the lowest. All structures are closed shells, so no path by way of radicals, or of the solid's own electrons and holes, was searched.", "structures_and_vibrations": "B3LYP-D4 in PySCF, in a C-PCM continuum of water with SMD's radii (but at least 2 Å for metals), then converged the lowest candidates, followed each saddle downhill to both its ends by relaxations in short steps, and gave the vibrations, by differences of its forces. Its basis is def2-SVP on H to F, and def2-TZVP on heavier atoms without the main groups' f functions, with diffuse functions on N, chalcogens and halogens. Every structure, vibration and energy here is from DFT or beyond. ", "energies": "Final energies are single points by PySCF, in the def2-TZVPD basis with density fitting, in SMD's continuum of water at 25 °C, with SMD18's radii for Br and I and at least 2 Å for each metal. Elements past Kr have def2's scalar-relativistic core potentials, and there is no other relativity, no spin–orbit coupling and no counterpoise correction. The second continuum is C-PCM, with 1.2 times the van der Waals radii (1.32 Å for H, and at least 2.4 Å for metals) and no surface tensions. The values in a vacuum are on the same structures. There most ions with two or more negative charges don't bind their last electrons, which only the basis holds in. CCSD(T) is a composite estimate of its basis limit in a vacuum, with ωB97M-V's solvation energy added: Hartree–Fock in quadruple zeta, MP2's correlation extrapolated from triple and quadruple zeta (both by PySCF), and Psi4's DLPNO-CCSD(T) less its local MP2 in triple zeta, with its normal cut-offs, but for a tight one on pairs and looser ones on triples. The bases are jun-cc-pV(n+d)Z for H, B to F and Al to Cl, cc-pwCVnZ for the d block, and aug-cc-pwCVnZ less its highest diffuse shell for the heavier p block, with core potentials from Cu on. The d block's outer cores and the heavier p block's d shells are correlated, and other cores are frozen. On 14 small reactions of ours, the local approximation was 0.014 eV (0.6% of their mean size) from canonical CCSD(T) on average, and at most 0.04 eV (3%), and bound every complex a little too weakly.", "charges_and_bond_orders": "Charges, Wiberg's bond orders (both in intrinsic atomic orbitals) and frontier levels are ωB97M-V's in SMD. Atoms are numbered by their lines in that point's own structure, and angles are in degrees.", "free_energies": "A free energy adds to each method's energy the zero-point and thermal terms of a rigid rotor and harmonic oscillator, with Grimme's free-rotor entropy for soft modes, at 1 mol/L. Each state is the lowest arrangement that was found for it, with no symmetry number or entropy of conformers, so values are for one bond. Changes of conformer and of hydrogen bonds, the moves of protons away from an intermediate's centre or within the reactants' and products' complexes, and a metal's uptake of water are all taken to be fast.", "barriers_and_rates": "The barrier is the largest rise in free energy along the path, from the separate reactants, their complex, or any intermediate that is reached before that rise's top. B3LYP-D4, with estimated thermal terms, judges which minima off the path are so reached. But where such a minimum seemed deep enough to raise the barrier, and its way in lay within about 30 kJ/mol of that top, ωB97M-V at 25 °C settles it for all methods. Every method's barrier is along the path that is lowest by ωB97M-V, which needn't be its own lowest. Rates are Eyring's, with no tunnelling or recrossing. The continuum is that of pure water at 25 °C at every temperature, which is a rough stand-in for a hot or concentrated bath, and its own entropy is counted in the energy. Bringing molecules together costs a gas's entropy here, so a barrier from the separate reactants probably grows too fast with temperature, by roughly 15 kJ/mol in 100 K, and these rates give no reliable activation energy."}, "known_errors": "These calculations missed their check against measurements, in every method. On 31 measured rates of molecules in water, ωB97M-V's barriers are 13 kJ/mol (17%) off on average, which is over a hundredfold in rate. It orders 49 of 53 clearly different pairs of molecules' rates rightly, but its differences are about as far off as the measured ones are large. Against 19 etch rates of Si, Ge and their compounds, each taken as one site's barrier, it's 27 kJ/mol (30%) off, and orders only 16 of 21 clear pairs rightly, so it doesn't predict selectivities. Its 22 activation energies are 30 kJ/mol (51%) too low on average. No molecule tested an oxidation, fluoride's attack on Si, or any bond of Si or Ge but Si–O, and nothing tested HfO₂, ZrO₂, a low-k film or any III–V compound but AlN. For Si–Si and Si–H bonds, ωB97M-V's barriers are 4 kJ/mol (5%) off on average against five etch rates of silicon, in baths with no oxidant. In our own tests, three new searches in place of the one, with an earlier and less thorough way of following them up, moved 102 barriers by 4 kJ/mol (6%) on average, 13 of them by over 10, and by at most 26. Converging and vibrating the structures again in a triple-zeta basis on every atom moved 21 smaller cases' barriers by 1.2 kJ/mol (1.4%) on average, and by at most 4. The forces leave out the grid's response. Adding it, on a finer grid, moved 34 structures' free energies by 0.3 kJ/mol on average (0.4% of a typical barrier), and by at most 3.", "separate_reactants": {"about": "The zero of every level is the cluster alone at 1 mol/L, and the etchant together with its waters at 1 mol/L, each in the continuum.", "cluster": {"centre": "Si2", "centre's_charge": 0.78, "centre's_neighbours": [{"atoms": "Si2–Si10", "group": "SiH(Si)(Si), which leaves", "length_ang": 2.346, "bond_order": 0.96, "charge": -0.01}, {"atoms": "Si2–F1", "group": "F", "length_ang": 1.648, "bond_order": 0.6, "charge": -0.59, "hydrogen_bonds_accepted": 0, "angle_from_the_leaving_atom": 109}, {"atoms": "Si2–Si3", "group": "SiH(Si)(Si)", "length_ang": 2.346, "bond_order": 0.96, "charge": -0.01, "angle_from_the_leaving_atom": 111}, {"atoms": "Si2–H12", "group": "H", "length_ang": 1.487, "bond_order": 0.92, "charge": -0.13, "angle_from_the_leaving_atom": 111}], "highest_filled_eV": -9.369, "lowest_empty_eV": 0.244}, "etchant_with_its_waters": {"molecules": "HF + 3 H₂O", "highest_filled_eV": -11.694}}, "mechanism": "associative: the centre takes a new group, and the bond breaks afterwards", "lowest_path_found": [{"point": "the reactants' complex", "molecules": "Si₁₀H₁₅F + HF + 3 H₂O", "free_energy_at_25_C_kJ_per_mol": {"ωB97M-V": 26.8, "PBE0-D3(BJ)": 26.3, "r²SCAN-D4": 26.6, "LC-ωPBE-D3(BJ)": 27.4, "ωB97M-V in C-PCM": 32.1}, "energy_without_thermal_terms_by_ωB97M-V_kJ_per_mol": -22.3, "centre": "Si2", "centre's_charge": 0.76, "centre's_neighbours": [{"atoms": "Si2–Si10", "group": "SiH(Si)(Si), which leaves", "length_ang": 2.345, "bond_order": 0.97, "charge": -0.0}, {"atoms": "Si2–F1", "group": "F", "length_ang": 1.66, "bond_order": 0.58, "charge": -0.58, "hydrogen_bonds_accepted": 1, "angle_from_the_leaving_atom": 107}, {"atoms": "Si2–Si3", "group": "SiH(Si)(Si)", "length_ang": 2.345, "bond_order": 0.97, "charge": -0.0, "angle_from_the_leaving_atom": 112}, {"atoms": "Si2–H16", "group": "H", "length_ang": 1.486, "bond_order": 0.93, "charge": -0.12, "angle_from_the_leaving_atom": 113}]}, {"point": "saddle 1", "what": "Between the two ends of its descents, Si2–F12 forms and H32 moves from F12 to O13.", "unstable_mode_per_cm": "134i", "that_mode_mostly_changes": ["Si2–F12", "F12–H32", "O13–H32"], "free_energy_at_25_C_kJ_per_mol": {"ωB97M-V": 25.7, "PBE0-D3(BJ)": 34.4, "r²SCAN-D4": 30.4, "LC-ωPBE-D3(BJ)": 28.0, "ωB97M-V in C-PCM": 36.5}, "energy_without_thermal_terms_by_ωB97M-V_kJ_per_mol": -22.6, "note": "By ωB97M-V, with the thermal terms, it lies under a neighbouring minimum, and so is no barrier from that side.", "centre": "Si2", "centre's_charge": 0.78, "centre's_neighbours": [{"atoms": "Si2–Si10", "group": "SiH(Si)(Si), which leaves", "length_ang": 2.347, "bond_order": 0.96, "charge": 0.01}, {"atoms": "Si2–F1", "group": "F", "length_ang": 1.693, "bond_order": 0.51, "charge": -0.63, "hydrogen_bonds_accepted": 0, "angle_from_the_leaving_atom": 100}, {"atoms": "Si2–Si3", "group": "SiH(Si)(Si)", "length_ang": 2.346, "bond_order": 0.96, "charge": 0.02, "angle_from_the_leaving_atom": 112}, {"atoms": "Si2–F12", "group": "F", "length_ang": 2.325, "bond_order": 0.16, "charge": -0.62, "hydrogen_bonds_accepted": 1, "angle_from_the_leaving_atom": 84}, {"atoms": "Si2–H16", "group": "H", "length_ang": 1.478, "bond_order": 0.92, "charge": -0.13, "angle_from_the_leaving_atom": 120}], "other_changing_bonds": [{"atoms": "F12–H32", "length_ang": 1.212, "bond_order": 0.34}, {"atoms": "O13–H32", "length_ang": 1.141, "bond_order": 0.49}]}, {"point": "intermediate 1", "what": "an adduct", "molecules": "Si₁₀H₁₅F₂⁻ + H₃O⁺ + 2 H₂O", "free_energy_at_25_C_kJ_per_mol": {"ωB97M-V": 24.6, "PBE0-D3(BJ)": 34.1, "r²SCAN-D4": 30.8, "LC-ωPBE-D3(BJ)": 28.0, "ωB97M-V in C-PCM": 39.8}, "energy_without_thermal_terms_by_ωB97M-V_kJ_per_mol": -29.2, "centre": "Si2", "centre's_charge": 0.83, "centre's_neighbours": [{"atoms": "Si2–Si10", "group": "SiH(Si)(Si), which leaves", "length_ang": 2.355, "bond_order": 0.94, "charge": 0.0}, {"atoms": "Si2–F1", "group": "F", "length_ang": 1.748, "bond_order": 0.45, "charge": -0.67, "hydrogen_bonds_accepted": 0, "angle_from_the_leaving_atom": 94}, {"atoms": "Si2–Si3", "group": "SiH(Si)(Si)", "length_ang": 2.352, "bond_order": 0.94, "charge": 0.01, "angle_from_the_leaving_atom": 112}, {"atoms": "Si2–F12", "group": "F", "length_ang": 1.942, "bond_order": 0.31, "charge": -0.62, "hydrogen_bonds_accepted": 1, "angle_from_the_leaving_atom": 89}, {"atoms": "Si2–H16", "group": "H", "length_ang": 1.485, "bond_order": 0.91, "charge": -0.16, "angle_from_the_leaving_atom": 123}]}, {"point": "saddle 2", "what": "Between the two ends of its descents, Si2–Si10 breaks.", "unstable_mode_per_cm": "40i", "that_mode_mostly_changes": ["Si2–Si10"], "free_energy_at_25_C_kJ_per_mol": {"ωB97M-V": 71.7, "PBE0-D3(BJ)": 76.7, "r²SCAN-D4": 72.7, "LC-ωPBE-D3(BJ)": 87.0, "ωB97M-V in C-PCM": 95.6}, "energy_without_thermal_terms_by_ωB97M-V_kJ_per_mol": 15.5, "centre": "Si2", "centre's_charge": 1.2, "centre's_neighbours": [{"atoms": "Si2–Si10", "group": "SiH(Si)(Si), which leaves", "length_ang": 2.942, "bond_order": 0.39, "charge": -0.34}, {"atoms": "Si2–F1", "group": "F", "length_ang": 1.681, "bond_order": 0.52, "charge": -0.63, "hydrogen_bonds_accepted": 0, "angle_from_the_leaving_atom": 172}, {"atoms": "Si2–Si3", "group": "SiH(Si)(Si)", "length_ang": 2.337, "bond_order": 0.93, "charge": -0.03, "angle_from_the_leaving_atom": 88}, {"atoms": "Si2–F12", "group": "F", "length_ang": 1.642, "bond_order": 0.59, "charge": -0.59, "hydrogen_bonds_accepted": 0, "angle_from_the_leaving_atom": 79}, {"atoms": "Si2–H16", "group": "H", "length_ang": 1.474, "bond_order": 0.87, "charge": -0.18, "angle_from_the_leaving_atom": 83}], "other_imaginary_modes_counted_as_real_per_cm": ["14i"]}, {"point": "intermediate 2", "what": "an intermediate with the bond broken and a new group on the centre", "molecules": "Si₁₀H₁₅F₂⁻ + H₃O⁺ + 2 H₂O", "free_energy_at_25_C_kJ_per_mol": {"ωB97M-V": 58.9, "PBE0-D3(BJ)": 65.4, "r²SCAN-D4": 59.7, "LC-ωPBE-D3(BJ)": 81.2, "ωB97M-V in C-PCM": 70.7}, "energy_without_thermal_terms_by_ωB97M-V_kJ_per_mol": 13.0, "centre": "Si2", "centre's_charge": 1.32, "centre's_neighbours": [{"atoms": "Si2–Si10", "group": "SiH(Si)(Si), which leaves", "length_ang": 3.648, "bond_order": 0.04, "charge": -0.3}, {"atoms": "Si2–F1", "group": "F", "length_ang": 1.634, "bond_order": 0.61, "charge": -0.59, "hydrogen_bonds_accepted": 0, "angle_from_the_leaving_atom": 166}, {"atoms": "Si2–Si3", "group": "SiH(Si)(Si)", "length_ang": 2.34, "bond_order": 0.94, "charge": -0.03, "angle_from_the_leaving_atom": 87}, {"atoms": "Si2–F12", "group": "F", "length_ang": 1.635, "bond_order": 0.6, "charge": -0.57, "hydrogen_bonds_accepted": 1, "angle_from_the_leaving_atom": 73}, {"atoms": "Si2–H16", "group": "H", "length_ang": 1.474, "bond_order": 0.88, "charge": -0.18, "angle_from_the_leaving_atom": 67}]}, {"point": "saddle 3", "what": "Between the two ends of its descents, H31 moves from O14 to Si10.", "unstable_mode_per_cm": "585i", "that_mode_mostly_changes": ["O14–H31", "Si10–H31"], "free_energy_at_25_C_kJ_per_mol": {"ωB97M-V": 58.3, "PBE0-D3(BJ)": 63.0, "r²SCAN-D4": 54.3, "LC-ωPBE-D3(BJ)": 76.8, "ωB97M-V in C-PCM": 66.7}, "energy_without_thermal_terms_by_ωB97M-V_kJ_per_mol": 19.2, "note": "By ωB97M-V, with the thermal terms, it lies under a neighbouring minimum, and so is no barrier from that side.", "centre": "Si2", "centre's_charge": 1.32, "centre's_neighbours": [{"atoms": "Si2–Si10", "group": "SiH(Si)(Si), which leaves", "length_ang": 3.67, "bond_order": 0.04, "charge": -0.21}, {"atoms": "Si2–F1", "group": "F", "length_ang": 1.632, "bond_order": 0.61, "charge": -0.59, "hydrogen_bonds_accepted": 0, "angle_from_the_leaving_atom": 165}, {"atoms": "Si2–Si3", "group": "SiH(Si)(Si)", "length_ang": 2.343, "bond_order": 0.94, "charge": -0.03, "angle_from_the_leaving_atom": 86}, {"atoms": "Si2–F12", "group": "F", "length_ang": 1.633, "bond_order": 0.61, "charge": -0.57, "hydrogen_bonds_accepted": 1, "angle_from_the_leaving_atom": 78}, {"atoms": "Si2–H16", "group": "H", "length_ang": 1.475, "bond_order": 0.88, "charge": -0.18, "angle_from_the_leaving_atom": 62}], "other_changing_bonds": [{"atoms": "Si10–H31", "length_ang": 1.914, "bond_order": 0.44}, {"atoms": "O14–H31", "length_ang": 1.177, "bond_order": 0.46}]}, {"point": "the products' complex", "molecules": "Si₁₀H₁₆F₂ + 3 H₂O", "free_energy_at_25_C_kJ_per_mol": {"ωB97M-V": -62.8, "PBE0-D3(BJ)": -30.9, "r²SCAN-D4": -48.2, "LC-ωPBE-D3(BJ)": -40.5, "ωB97M-V in C-PCM": -56.1}, "energy_without_thermal_terms_by_ωB97M-V_kJ_per_mol": -109.1, "centre": "Si2", "centre's_charge": 1.33, "centre's_neighbours": [{"atoms": "Si2–Si10", "group": "SiH₂(Si)(Si), which leaves", "length_ang": 4.476, "bond_order": 0, "charge": 0.22}, {"atoms": "Si2–F1", "group": "F", "length_ang": 1.643, "bond_order": 0.58, "charge": -0.6, "hydrogen_bonds_accepted": 0}, {"atoms": "Si2–Si3", "group": "SiH(Si)(Si)", "length_ang": 2.34, "bond_order": 0.94, "charge": -0.03}, {"atoms": "Si2–F12", "group": "F", "length_ang": 1.629, "bond_order": 0.61, "charge": -0.57, "hydrogen_bonds_accepted": 1}, {"atoms": "Si2–H16", "group": "H", "length_ang": 1.473, "bond_order": 0.89, "charge": -0.17}]}], "barrier": {"at_25_C_kJ_per_mol": {"ωB97M-V": 71.7, "PBE0-D3(BJ)": 76.7, "r²SCAN-D4": 72.7, "LC-ωPBE-D3(BJ)": 87.0, "ωB97M-V in C-PCM": 95.6}, "range_over_the_methods_kJ_per_mol": 23.9, "that_range_as_percent_of_ωB97M-V's_barrier": 33, "by_ωB97M-V_it_runs": "from the separate reactants to saddle 2", "its_parts_by_ωB97M-V_kJ_per_mol": {"energy_in_a_vacuum": 107.9, "the_continuum": -92.4, "zero_point_energy": 5.9, "thermal_enthalpy": 1.8, "minus_T_times_entropy": 48.5}, "the_same_rise_by_the_structures'_B3LYP-D4_kJ_per_mol": 102.2}, "rates": [{"celsius": 25, "barrier_by_ωB97M-V_kJ_per_mol": 71.7, "log10_of_the_rate_per_second_with_1_mol_per_L_of_etchant": {"ωB97M-V": 0.2, "PBE0-D3(BJ)": -0.6, "r²SCAN-D4": 0.0, "LC-ωPBE-D3(BJ)": -2.5, "ωB97M-V in C-PCM": -4.0}, "log10_of_the_dilute_rate_constant_from_the_separate_reactants_by_ωB97M-V_L_per_mol_s": 0.2}, {"celsius": 80, "barrier_by_ωB97M-V_kJ_per_mol": 81.4, "log10_of_the_rate_per_second_with_1_mol_per_L_of_etchant": {"ωB97M-V": 0.8, "PBE0-D3(BJ)": 0.1, "r²SCAN-D4": 0.7, "LC-ωPBE-D3(BJ)": -1.4, "ωB97M-V in C-PCM": -2.7}}], "another_path": {"mechanism": "associative: the centre takes a new group, and the bond breaks afterwards", "points": ["the reactants' complex", "saddle 1", "intermediate 1", {"point": "saddle 4", "what": "Between the two ends of its descents, Si2–Si10 breaks, H32 moves from O13 to Si10 and H37 moves from O15 to O13.", "unstable_mode_per_cm": "698i", "that_mode_mostly_changes": ["O13–H32", "Si10–H32"], "free_energy_at_25_C_kJ_per_mol": {"ωB97M-V": 79.9, "PBE0-D3(BJ)": 88.7, "r²SCAN-D4": 76.0, "LC-ωPBE-D3(BJ)": 97.1, "ωB97M-V in C-PCM": 90.4}, "energy_without_thermal_terms_by_ωB97M-V_kJ_per_mol": 35.4, "centre": "Si2", "centre's_charge": 1.3, "centre's_neighbours": [{"atoms": "Si2–Si10", "group": "SiH(Si)(Si), which leaves", "length_ang": 3.574, "bond_order": 0.07, "charge": -0.3}, {"atoms": "Si2–F1", "group": "F", "length_ang": 1.622, "bond_order": 0.62, "charge": -0.58, "hydrogen_bonds_accepted": 0, "angle_from_the_leaving_atom": 76}, {"atoms": "Si2–Si3", "group": "SiH(Si)(Si)", "length_ang": 2.349, "bond_order": 0.94, "charge": -0.05, "angle_from_the_leaving_atom": 83}, {"atoms": "Si2–F12", "group": "F", "length_ang": 1.642, "bond_order": 0.59, "charge": -0.58, "hydrogen_bonds_accepted": 1, "angle_from_the_leaving_atom": 173}, {"atoms": "Si2–H16", "group": "H", "length_ang": 1.469, "bond_order": 0.88, "charge": -0.17, "angle_from_the_leaving_atom": 71}], "other_changing_bonds": [{"atoms": "Si10–H32", "length_ang": 1.941, "bond_order": 0.41}, {"atoms": "O13–H32", "length_ang": 1.165, "bond_order": 0.48}, {"atoms": "O13–H37", "length_ang": 1.032, "bond_order": 0.64}, {"atoms": "O15–H37", "length_ang": 1.526, "bond_order": 0.19}]}, "the products' complex"], "barrier_at_25_C_kJ_per_mol": {"ωB97M-V": 79.9, "PBE0-D3(BJ)": 88.7, "r²SCAN-D4": 76.0, "LC-ωPBE-D3(BJ)": 97.1, "ωB97M-V in C-PCM": 90.4}}, "net_reaction": {"about": "That bond's reaction with the neutral reagent, between separate molecules in the continuum with no explicit water, each at 1 mol/L but for water, which is pure. Against eight measured equilibria, ωB97M-V's net reactions are 28 kJ/mol (109%) too favourable for the four in which HF replaces a borate's OH, and 6 (47%) off on average for the rest. Against the NBS tables (Wagman et al., J. Phys. Chem. Ref. Data 11, Suppl. 2, 1982), ωB97M-V in SMD hydrates a lone HF 14 kJ/mol (43%) too weakly, and a water 4 kJ/mol (16%) too strongly, which by itself makes the side with HF too high.", "smiles": "F + F[SiH]1[SiH]2[SiH2][SiH]3[SiH2][SiH]([SiH2]2)[SiH2][SiH]1[SiH2]3 >> F[SiH](F)[SiH]1[SiH2][SiH]2[SiH2][SiH2][SiH2][SiH]([SiH2]2)[SiH2]1", "free_energy_at_25_C_kJ_per_mol": {"ωB97M-V": -91.9, "PBE0-D3(BJ)": -68.1, "r²SCAN-D4": -86.3, "LC-ωPBE-D3(BJ)": -74.9, "CCSD(T)": -82.5, "ωB97M-V in C-PCM": -90.4}, "energy_without_thermal_terms_by_ωB97M-V_kJ_per_mol": -123.2}, "starts_in_the_search": 9072, "doubts": ["Some of these results are doubtful; see the notes after them."], "series": ["A bond on an edge of a ten-atom cage cut from silicon and capped with H, as on a (100) face, in which what changes is the centre's groups", "SiHF–Si on an edge of a ten-atom cage cut from silicon and capped with H, as on a (100) face with each etchant"], "structures_ang": {"the separate cluster": ["F -0.754 -3.280 1.879", "Si 0.058 -1.846 1.924", "Si 1.551 -1.776 0.116", "Si 2.694 0.276 0.204", "Si 1.166 2.051 0.071", "Si -0.038 1.891 -1.937", "Si -1.201 -0.147 -2.011", "Si 0.331 -1.922 -1.885", "Si -2.692 -0.261 -0.201", "Si -1.504 -0.098 1.818", "Si -0.322 1.932 1.881", "H 0.779 -1.851 3.225", "H 2.516 -2.908 0.225", "H 3.473 0.363 1.470", "H 3.652 0.344 -0.934", "H 1.904 3.347 0.119", "H -1.000 3.023 -2.037", "H 0.899 1.978 -3.092", "H -1.965 -0.242 -3.289", "H -0.391 -3.223 -1.938", "H 1.267 -1.865 -3.041", "H -3.677 0.852 -0.287", "H -3.442 -1.546 -0.240", "H -2.432 -0.191 2.981", "H -1.295 3.058 1.814", "H 0.423 2.041 3.166"], "the reactants' complex": ["F 2.883 -0.728 -0.298", "Si 1.732 -1.889 -0.582", "Si 0.574 -1.272 -2.526", "Si -1.197 -2.777 -2.869", "Si -2.635 -2.752 -1.015", "Si -3.451 -0.576 -0.673", "Si -1.669 0.908 -0.299", "Si -0.281 0.889 -2.193", "Si -0.521 0.209 1.626", "Si 0.329 -1.955 1.296", "Si -1.432 -3.451 0.874", "F 3.471 2.159 2.712", "O 0.962 3.709 0.363", "O 1.315 3.882 3.094", "O 3.062 2.034 0.343", "H 2.507 -3.145 -0.758", "H 1.510 -1.295 -3.686", "H -1.934 -2.368 -4.096", "H -0.664 -4.150 -3.083", "H -3.770 -3.689 -1.256", "H -4.229 -0.144 -1.867", "H -4.368 -0.569 0.501", "H -2.207 2.283 -0.088", "H -1.077 1.289 -3.386", "H 0.843 1.851 -2.044", "H 0.592 1.135 1.951", "H -1.464 0.194 2.778", "H 1.116 -2.398 2.482", "H -0.891 -4.821 0.656", "H -2.322 -3.488 2.067", "H 2.828 1.130 0.067", "H 1.152 4.568 -0.043", "H 1.003 3.865 1.339", "H 2.066 3.254 3.118", "H 0.601 3.434 3.575", "H 3.314 2.070 1.698", "H 2.252 2.603 0.221"], "saddle 1": ["F 0.358 1.097 3.130", "Si 0.936 0.795 1.568", "Si 0.165 2.719 0.469", "Si -1.982 3.126 1.333", "Si -3.358 1.262 0.929", "Si -3.504 0.929 -1.391", "Si -1.367 0.521 -2.277", "Si -0.049 2.413 -1.844", "Si -0.546 -1.432 -1.270", "Si -0.337 -1.105 1.039", "Si -2.483 -0.690 1.903", "F 1.926 0.389 -0.497", "O 3.580 -1.278 -0.364", "O 3.343 -3.039 -2.326", "O 3.288 -2.536 1.947", "H 2.369 0.656 1.900", "H 1.043 3.892 0.761", "H -1.923 3.404 2.796", "H -2.596 4.316 0.679", "H -4.723 1.522 1.477", "H -4.404 -0.224 -1.677", "H -4.101 2.134 -2.036", "H -1.487 0.313 -3.751", "H 1.265 2.342 -2.535", "H -0.772 3.590 -2.410", "H -1.551 -2.511 -1.506", "H 0.722 -1.881 -1.899", "H 0.224 -2.328 1.690", "H -3.401 -1.825 1.597", "H -2.436 -0.543 3.385", "H 3.464 -1.760 0.510", "H 2.772 -0.478 -0.446", "H 3.473 -1.957 -1.096", "H 3.785 -3.881 -2.128", "H 2.409 -3.274 -2.452", "H 3.553 -1.956 2.679", "H 2.348 -2.722 2.112"], "intermediate 1": ["F -0.831 1.964 -2.413", "Si -1.298 0.979 -1.047", "Si -0.703 2.601 0.550", "Si -0.115 1.570 2.573", "Si 1.593 0.003 2.199", "Si 3.462 1.157 1.366", "Si 2.917 2.202 -0.666", "Si 1.186 3.737 -0.256", "Si 2.294 0.533 -2.200", "Si 0.406 -0.607 -1.396", "Si 0.994 -1.635 0.627", "F -1.941 -0.110 0.427", "O -3.289 -2.119 -0.078", "O -2.877 -2.629 -2.575", "O -2.497 -4.167 1.276", "H -2.674 0.810 -1.578", "H -1.799 3.588 0.795", "H -1.287 0.920 3.222", "H 0.407 2.581 3.539", "H 1.965 -0.654 3.488", "H 4.595 0.209 1.161", "H 3.909 2.178 2.356", "H 4.120 2.926 -1.178", "H 0.870 4.493 -1.501", "H 1.682 4.730 0.741", "H 2.027 1.139 -3.534", "H 3.451 -0.395 -2.365", "H 0.019 -1.658 -2.391", "H -0.109 -2.479 1.161", "H 2.170 -2.534 0.434", "H -2.725 -1.291 0.161", "H -3.129 -2.323 -1.066", "H -2.966 -2.916 0.473", "H -3.373 -2.020 -3.146", "H -1.943 -2.469 -2.792", "H -2.953 -4.250 2.130", "H -1.558 -4.062 1.504"], "saddle 2": ["F -2.267 3.448 1.066", "Si -1.518 2.324 0.066", "Si -1.323 0.601 1.633", "Si 0.700 -0.587 1.774", "Si 1.059 -2.209 0.114", "Si -0.828 -3.602 0.044", "Si -2.704 -2.311 -0.527", "Si -3.114 -0.884 1.285", "Si -2.253 -0.997 -2.418", "Si -0.465 0.470 -1.961", "Si 1.242 -1.155 -1.973", "F -2.784 2.228 -0.976", "O 2.258 2.360 -0.445", "O 1.687 3.440 1.770", "O 4.160 0.749 -0.012", "H -0.440 3.198 -0.429", "H -1.542 1.194 2.993", "H 1.842 0.367 1.835", "H 0.649 -1.267 3.103", "H 2.261 -3.008 0.500", "H -0.614 -4.674 -0.971", "H -1.047 -4.277 1.356", "H -3.884 -3.209 -0.719", "H -4.363 -0.098 1.069", "H -3.309 -1.678 2.533", "H -3.513 -0.260 -2.738", "H -2.036 -1.928 -3.570", "H -0.309 1.121 -3.322", "H 1.175 -2.206 -3.036", "H 2.614 -0.571 -2.083", "H 1.563 2.756 2.450", "H 3.018 1.664 -0.284", "H 1.458 1.882 -0.762", "H 2.411 3.997 2.102", "H 2.026 2.802 0.470", "H 4.221 0.091 -0.725", "H 3.969 0.233 0.789"], "intermediate 2": ["F -3.355 -2.021 -1.200", "Si -2.060 -1.139 -0.736", "Si -0.233 -2.597 -0.616", "Si 1.418 -1.947 -2.165", "Si 3.110 -0.554 -1.321", "Si 3.848 -1.413 0.732", "Si 2.104 -1.298 2.298", "Si 0.475 -2.842 1.614", "Si 1.171 0.854 2.348", "Si 0.234 1.507 0.285", "Si 2.210 1.587 -0.999", "F -2.553 -0.632 0.738", "O -3.258 2.788 -2.396", "O -2.428 3.215 0.019", "O -3.952 1.751 1.496", "H -2.077 0.019 -1.648", "H -0.779 -3.916 -1.062", "H 0.729 -1.285 -3.310", "H 2.018 -3.207 -2.691", "H 4.235 -0.601 -2.307", "H 4.312 -2.822 0.580", "H 5.015 -0.617 1.211", "H 2.610 -1.767 3.626", "H -0.728 -2.780 2.492", "H 1.025 -4.224 1.727", "H 2.231 1.805 2.807", "H 0.157 0.842 3.449", "H -0.148 0.094 -0.148", "H 1.981 2.166 -2.360", "H 3.259 2.452 -0.377", "H -1.489 2.741 0.104", "H -2.988 1.894 -2.664", "H -2.742 3.065 -0.942", "H -2.854 3.379 -3.052", "H -3.057 2.679 0.627", "H -3.886 1.957 2.443", "H -3.554 0.866 1.398"], "saddle 3": ["F -3.273 -2.322 -0.902", "Si -2.009 -1.315 -0.679", "Si -0.061 -2.615 -0.696", "Si 1.589 -1.773 -2.148", "Si 3.193 -0.347 -1.184", "Si 3.863 -1.182 0.903", "Si 2.021 -1.245 2.355", "Si 0.603 -2.927 1.541", "Si 0.893 0.812 2.386", "Si 0.167 1.491 0.250", "Si 2.217 1.761 -0.877", "F -2.144 -0.349 -1.989", "O -2.878 2.368 -2.614", "O -2.365 3.205 -0.166", "O -4.111 1.940 1.365", "H -2.385 -0.523 0.508", "H -0.506 -3.943 -1.219", "H 0.902 -1.078 -3.274", "H 2.277 -2.964 -2.725", "H 4.370 -0.336 -2.107", "H 4.445 -2.549 0.765", "H 4.930 -0.302 1.461", "H 2.478 -1.677 3.712", "H -0.627 -3.048 2.374", "H 1.308 -4.240 1.601", "H 1.798 1.830 3.000", "H -0.251 0.661 3.337", "H -0.142 0.112 -0.308", "H 2.041 2.385 -2.224", "H 3.170 2.643 -0.138", "H -1.360 2.622 0.027", "H -2.702 1.413 -2.534", "H -2.619 2.944 -1.108", "H -3.804 2.431 -2.896", "H -3.039 2.758 0.436", "H -4.217 2.320 2.252", "H -3.773 1.042 1.518"], "the products' complex": ["F -0.229 2.946 -0.914", "Si -0.033 1.809 -2.083", "Si -1.517 0.098 -1.496", "Si -3.125 1.026 -0.053", "Si -2.528 0.963 2.214", "Si -2.233 -1.301 2.753", "Si -0.332 -2.109 1.642", "Si -0.516 -1.878 -0.693", "Si 1.533 -1.006 2.541", "Si 1.421 1.296 2.119", "Si -0.629 2.218 2.800", "F 1.558 1.505 -1.905", "O 3.439 -0.525 -1.133", "O 2.571 -1.566 -3.535", "O 0.473 0.133 -4.003", "H -0.246 2.580 -3.318", "H -2.216 -0.256 -2.765", "H -3.420 2.419 -0.490", "H -4.383 0.239 -0.190", "H -3.678 1.509 2.996", "H -3.444 -2.067 2.346", "H -2.050 -1.476 4.221", "H -0.184 -3.571 1.909", "H -1.392 -2.988 -1.165", "H 0.816 -2.062 -1.323", "H 1.570 -1.256 4.009", "H 2.785 -1.558 1.949", "H 2.529 2.007 2.818", "H -0.612 2.294 4.290", "H -0.760 3.609 2.285", "H 1.607 1.489 0.661", "H 2.771 0.177 -1.057", "H 3.275 -1.109 -0.376", "H 3.280 -1.433 -4.182", "H 2.943 -1.251 -2.676", "H 1.210 -0.507 -3.837", "H -0.254 -0.400 -4.357"], "saddle 4": ["F -0.061 -0.586 2.993", "Si 0.330 0.777 2.206", "Si -1.188 1.172 0.456", "Si -2.965 -0.283 0.951", "Si -2.432 -2.420 0.155", "Si -2.504 -2.232 -2.183", "Si -0.625 -1.013 -2.877", "Si -0.595 1.088 -1.821", "Si 1.293 -2.210 -2.253", "Si 1.505 -1.824 0.054", "Si -0.297 -3.138 0.829", "F -0.056 1.918 3.323", "O 2.926 0.880 -0.247", "O 1.776 4.146 2.858", "O 2.072 3.220 0.319", "H 1.796 0.844 2.140", "H -1.626 2.575 0.727", "H -3.210 -0.272 2.419", "H -4.200 0.214 0.281", "H -3.478 -3.383 0.614", "H -3.771 -1.569 -2.606", "H -2.472 -3.580 -2.820", "H -0.709 -0.746 -4.345", "H -1.628 1.954 -2.461", "H 0.717 1.757 -2.026", "H 2.450 -1.642 -3.011", "H 1.141 -3.621 -2.723", "H 2.645 -2.730 0.460", "H -0.178 -4.530 0.293", "H -0.311 -3.289 2.312", "H 1.049 3.658 3.282", "H 2.225 -0.022 -0.019", "H 3.066 0.881 -1.212", "H 1.955 3.572 1.239", "H 1.505 5.077 2.893", "H 1.324 3.556 -0.198", "H 2.529 1.800 -0.002"]}, "notes_on_the_results": {"doubts": ["The structures' own method gives a barrier 31 kJ/mol higher, so ωB97M-V's own saddle may lie elsewhere."]}, "run_times": ["search by a learned potential (OrbMol-v2) plus a model of solvation (37 atoms): 787 s on 32 vCPUs (AMD EPYC).", "convergence of saddles, with the descents to their ends, by B3LYP-D4 in C-PCM water, in PySCF, 4 runs (37 atoms): 1,498 to 2,547 s each on 16 vCPUs (AMD EPYC).", "relaxation of the lowest candidates by B3LYP-D4 in C-PCM water, in PySCF, 6 runs (26 to 37 atoms): 101 to 1,800 s each on 16 vCPUs (AMD EPYC, Intel Xeon).", "vibrations by B3LYP-D4 in C-PCM water, in PySCF, 18 runs (26 to 37 atoms): 831 to 1,654 s each on 32 vCPUs (AMD EPYC, Intel Xeon).", "search by a learned potential (OrbMol-v2) plus a model of solvation, 3 runs (11 to 28 atoms): 46 to 379 s each on 16 vCPUs (AMD EPYC, Intel Xeon).", "relaxation of the lowest candidates by B3LYP-D4 in C-PCM water, in PySCF, 2 runs (2 to 11 atoms): 12 to 117 s each on 4 vCPUs (AMD EPYC).", "vibrations by B3LYP-D4 in C-PCM water, in PySCF, 2 runs (2 to 11 atoms): 7 to 113 s each on 4 vCPUs (AMD EPYC).", "search by a learned potential (OrbMol-v2) plus a model of solvation (2 atoms): 11 s on 4 vCPUs (AMD EPYC).", "def2-TZVPD single points in PySCF, in four functionals in SMD water, and in ωB97M-V also in C-PCM and a vacuum, 8 runs (37 atoms): 767 to 1,004 s each on 16 vCPUs (AMD EPYC, Intel Xeon).", "def2-TZVPD single points in PySCF, in four functionals in SMD water, and in ωB97M-V also in C-PCM and a vacuum, 2 runs (26 to 28 atoms): 558 to 656 s each on 8 vCPUs (AMD EPYC).", "def2-TZVPD single points in PySCF, in four functionals in SMD water, and in ωB97M-V also in C-PCM and a vacuum, 2 runs (2 to 11 atoms): 11 to 71 s each on 4 vCPUs (AMD EPYC)."]}